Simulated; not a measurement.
{"step": "CCHCHCHCC* → CCHCHCHC* + C*", "face": "Rh(100)", "about": "Part of a network of reactions for the thermal atomic layer deposition of Rh on itself. The slab was cut from the crystal at rev-vdW-DF2's lattice (a = 3.811 Å), and is 7.6 Å thick, with its lowest 60% of atoms held. In rev-vdW-DF2 its surface energy is 14% above that of the lowest face that was tried, (111). In rev-vdW-DF2's tests of this slab with Cl, CO and an adatom, a finer k-mesh than the energies' moved an energy of adsorption by up to 0.01 eV (0.6%), a wider cell (where the site was the same) by 0.007 eV (0.4%), and more held layers by 0.02 eV (1.1%), where the percentages are of those energies' mean size.", "method": "Plane-wave PAW DFT in our DFT code. rev-vdW-DF2 made the structures and vibrations, from starts that learned potentials proposed, and r²SCAN+rVV10, optB88-vdW and RPBE are single points on those structures. optB88-vdW is close kin to rev-vdW-DF2, so their agreement shows little, and RPBE has no dispersion, so it binds large fragments too weakly. A star marks what is adsorbed. Each fragment is alone in its cell on a clean face, where a film that grows is crowded and rough. Energies are electronic, with no zero-point energy unless they say so. The slab is Rh80, with its lowest 48 atoms held, in a cell of 1.16 nm² by 25 Å, with a dipole correction. Its k-mesh is 2×2 shifted for structures and 3×3 for energies, which are extrapolated from a Gaussian smearing of 0.2 eV. Each energy had a search for lower electronic states. rev-vdW-DF2's also tested for a magnet, and the other methods have spin only where it found one. Wavenumbers are with the slab held still, so by the reduced mass the stretch of a bond to one of its atoms is too low, by up to about half where that atom is much the lighter. Reactants and products are each at their lowest found, and apart, from runs that aren't among those timed here. Atoms count as bonded within 1.22 times the sum of their covalent radii plus 0.1 Å, and hollows of different stacking aren't told apart.", "search": "The learned potential PET-MAD began 18 scans and 40 guesses with the bonds half made, and refined the lowest, which it also tried at 24 other places. Another learned potential climbed from 32 copies of the lowest tops. DFT tried 1 of the lowest paths, and a lower one may exist. Moves between sites and conformers are taken to be faster than the step. One calculator jumped between all these structures, which is the likely cause of any warning on its trajectory's energy.", "known_errors": ["Against 15 barriers of small molecules on Ru, Rh, Ir and NiAl, derived from measurements (three are those of functionals that match molecular beams, one of them RPBE), the mean absolute error was 0.41 eV (46% of the mean size) in rev-vdW-DF2, 0.50 (55%) in r²SCAN+rVV10, 0.35 (39%) in optB88-vdW and 0.16 (18%) in RPBE. On average rev-vdW-DF2 put the 7 from the gas 0.56 eV (77%) too low, the 5 splittings on the surface 0.29 eV (31%) too low and the 3 recombinations 0.28 eV (22%) too high. In rev-vdW-DF2, 29 differences between them of over 0.2 eV (0.87 on average) were 58% off, and 86% had the right sign. So rev-vdW-DF2 missed our pass mark (0.2 eV and 25%, with differences under 50% off and 85% right in sign). RPBE met it. Trends between faces are barely tested. No measured case had a halogen, a precursor or a large ligand, or was on Mo or a silicide.", "A random 162 steps were searched again on PET-MAD alone, about three times as hard and from another seed. In rev-vdW-DF2 its top was over 0.1 eV lower (about 14% of a typical barrier) in 24, and that much higher in 11. Only 10 of the lower ones were converged saddles that lead to the products, and those were at most 0.5 eV lower.", "As a test of the program alone, VASP made r²SCAN+rVV10 single points on the same structures for 1099 steps of smaller fragments without spin. Its barriers differed from our DFT code's by a mean 0.004 eV (0.6% of their mean size), and by at most 0.03."], "outcome": "The top is a saddle that was converged on DFT's forces, with a negative curvature along its mode. DFT relaxations from its two sides gave the structures before and after it. Those could stop at 0.05 eV/Å, so either may be a shelf and no true minimum.", "top_above_the_reactants_eV": {"rev-vdW-DF2": 1.1, "r²SCAN+rVV10": 1.14, "optB88-vdW": 1.13, "RPBE": 1.06, "range": "0.08 eV, 7% of their mean size (0.04 eV without RPBE)"}, "reaction_energy_eV": {"rev-vdW-DF2": -0.59, "r²SCAN+rVV10": -0.82, "optB88-vdW": -0.44, "RPBE": -0.33, "range": "0.49 eV, 90% of their mean size (0.38 eV without RPBE)", "signs": "agree"}, "rates": {"about": "By transition-state theory, at kT/h over the highest in free energy of the top and the two sides, with no tunnelling, diffusion or count of equivalent paths. Where two fragments meet, a constant is per site, and is to be multiplied by both coverages. The adsorbate's atoms vibrate harmonically on a rigid slab, with imaginary modes and those under 50 cm⁻¹ raised to that, which understates the entropy of what is loosely bound.", "°C": [200, 300, 400], "forward": {"rev-vdW-DF2_zero_point_change_to_the_top_eV": -0.06, "rev-vdW-DF2_prefactor_over_the_top_at_300_°C_per_s": "1.1e+13", "log10_rate_constant_per_s": {"rev-vdW-DF2": [1.9, 3.9, 5.3], "r²SCAN+rVV10": [1.5, 3.6, 5.0], "optB88-vdW": [1.5, 3.6, 5.0], "RPBE": [2.3, 4.2, 5.5], "range": [0.8, 0.6, 0.5], "range_without_RPBE": [0.4, 0.3, 0.3]}}, "backward": {"rev-vdW-DF2_zero_point_change_to_the_top_eV": 0.0, "rev-vdW-DF2_prefactor_over_the_top_at_300_°C_per_s": "1.1e+13", "log10_rate_constant_per_s": {"rev-vdW-DF2": [-4.9, -1.8, 0.5], "r²SCAN+rVV10": [-7.7, -4.1, -1.5], "optB88-vdW": [-3.8, -0.8, 1.3], "RPBE": [-1.8, 0.8, 2.7], "range": [5.9, 4.9, 4.2], "range_without_RPBE": [3.9, 3.3, 2.8]}}}, "in_rev-vdW-DF2": {"apart": {"CCHCHCHCC*": "C to 4 Rh (×2); C to 2 Rh; C to 1 Rh", "C*": "C to 5 Rh", "CCHCHCHC*": "C to 4 Rh (×2); C to 2 Rh (×2); C to 1 Rh"}, "along_the_path": {"before": {"eV_against_the_top_on_the_structures_mesh": -1.08, "parting_C1–C2_Å": 1.38, "bonded": "C to 4 Rh (×2); C to 2 Rh; C to 1 Rh"}, "top": {"eV_against_the_top_on_the_structures_mesh": 0.0, "parting_C1–C2_Å": 1.89, "bonded": "C to 5 Rh; C to 2 Rh; C to 4 Rh"}, "after": {"eV_against_the_top_on_the_structures_mesh": -1.34, "parting_C1–C2_Å": 3.09, "bonded": "C to 5 Rh; C to 4 Rh (×2)"}}, "at_the_top": {"bonds_to_the_slab_Å": {"C1–Rh(s)": [1.97, 1.98, 2.03, 2.09, 2.3], "C2–Rh(s)": [1.97, 1.97], "C9–Rh(s)": [2.09, 2.14, 2.14, 2.18]}, "own_bonds_Å": {"C1–C2": 1.89, "C2–C3": 1.38, "C3–H4": 1.09, "C3–C5": 1.41, "C5–H6": 1.09, "C5–C7": 1.4, "C7–H8": 1.1, "C7–C9": 1.43}, "bader_charge_e": -0.99, "bader_charges_e": {"C1": -0.47, "C2": -0.24, "C3": 0.01, "H4": 0.06, "C5": 0.0, "H6": 0.04, "C7": -0.02, "H8": 0.04, "C9": -0.42}, "work_function_eV": {"clean": 5.37, "with_it": 4.87}, "d_band_centre_of_the_bonded_atoms_when_clean_eV": -1.77, "largest_move_of_a_slab_atom_Å": 0.21, "wavenumbers_cm-1": "392i 75 131 195 276 320 329 387 452 490 510 533 579 679 791 814 927 971 1114 1179 1215 1303 1413 1461 3024 3044 3073", "structure_Å": "C1 0.00 0.00 0.46; C2 -1.57 0.07 1.52; C3 -1.87 0.32 2.85; H4 -1.67 -0.47 3.59; C5 -2.53 1.49 3.28; H6 -2.79 1.53 4.34; C7 -2.96 2.57 2.50; H8 -3.52 3.35 3.02; C9 -2.76 2.74 1.10; Rh(s) -0.07 0.03 -1.84; Rh(s) -1.47 -1.38 0.19; Rh(s) -1.48 1.43 0.09; Rh(s) 1.35 -1.38 0.11; Rh(s) 1.32 1.43 0.09; Rh(s) -1.43 4.06 0.06; Rh(s) -4.14 1.41 0.05; Rh(s) -4.09 4.07 0.05"}}, "run_times": ["a search for a fragment's poses with the learned potential PET-MAD (89 atoms): 748 s on 16 vCPUs (AMD EPYC).", "a search for a step's saddles with the learned potential PET-MAD (89 atoms): 1,273 s on 16 vCPUs (AMD EPYC).", "rev-vdW-DF2 search for a saddle and its ends in our DFT code, with the learned potential PET-MAD choosing the steps (89 atoms): 1,298 s on 16 vCPUs (AMD EPYC).", "rev-vdW-DF2 relaxation of a slab in our DFT code (80 atoms): 67 s on 16 vCPUs (Intel Xeon).", "rev-vdW-DF2 single point on a slab in our DFT code, with a search for lower electronic states, 3 runs (80 to 89 atoms): 36 to 592 s each on 16 vCPUs (AMD EPYC, Intel Xeon).", "r²SCAN+rVV10 single point on a slab in our DFT code, with a search for lower electronic states, 2 runs (80 to 89 atoms): 157 to 404 s each on 16 vCPUs (AMD EPYC, Intel Xeon).", "optB88-vdW single point on a slab in our DFT code, with a search for lower electronic states, 2 runs (80 to 89 atoms): 52 to 129 s each on 16 vCPUs (AMD EPYC, Intel Xeon).", "RPBE single point on a slab in our DFT code, with a search for lower electronic states, 2 runs (80 to 89 atoms): 75 to 153 s each on 16 vCPUs (AMD EPYC, Intel Xeon).", "searches for saddles and their ends with a learned potential, and not DFT (89 atoms): 23 s on one shared H100.", "rev-vdW-DF2 force constants of an adsorbate by finite differences in our DFT code, 2 runs (89 atoms): 1,272 to 1,666 s each on 16 vCPUs (Intel Xeon)."]}